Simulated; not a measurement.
{"formula": "Sr2Mg2Pd", "space_group": "C2/c", "property": "plasma frequency and Fermi velocity", "method": {"name": "r²SCAN", "program": "The DFT code and BoltzTraP2 26.3.1", "known_error": "In our tests on 28 metals, its plasma frequencies missed the measured ones by 13% in the median and were mostly too high, most of all in the magnets Fe and FeSn, at 1.7 and 2.6 times the measured."}, "notes": ["BoltzTraP2 interpolated the bands from 1430 irreducible k-points. The sums over the Fermi surface are at 300 K, without spin–orbit coupling. The plasma frequency is Drude's, unscreened. All electrons are taken to have one mean free path λ, which isn't calculated. Correlations that make electrons heavier are left out."], "structure": {"cell": {"a": 12.387, "b": 6.867, "c": 7.442, "beta": 107.77}, "sites": [["Sr", "8f", 0.1523, 0.0836, 0.1319], ["Mg", "8f", 0.0955, 0.4036, 0.4671], ["Pd", "4e", 0, 0.7102, 0.25]], "relaxed_in": "r²SCAN", "starting_structure": "a calculated one from the Alexandria database"}, "values": {"plasma_frequency_eV": 3.05, "rms_fermi_velocity_1e5_m_per_s": 4.14, "resistivity_times_mean_free_path_1e-16_ohm_m2": 24.6, "lowest_plasma_frequency_eV": 2.38, "highest_plasma_frequency_eV": 3.76, "resistivity_times_mean_free_path_along_best_axis_1e-16_ohm_m2": 18.0, "resistivity_times_mean_free_path_along_worst_axis_1e-16_ohm_m2": 34.0}, "ground_state": {"method": "r²SCAN", "program": "dft", "energy_above_hull_meV_per_atom": 78, "magnetic_order": "none"}, "notes_on_the_results": {"notes": ["The plasma frequency is 3.76 eV at 21° from c, 2.84 along b and 2.38 at 4° from [101], with a root mean square of 3.05. On their own k-mesh, these sums have 0.62 states per eV and atom at the Fermi level.", "The resistivity times λ is 18.0 × 10⁻¹⁶ Ω m² at 18° from c, 27.1 along b and 34.0 at 18° from the normal to the bc plane, with a harmonic mean of 24.6."]}, "run_times": {"this_property": ["r²SCAN single point with band energies, 7 runs (10 atoms, 144 k-points): from 8 s (bands at 216 k-points) to 24 s (bands at 1,430 k-points) on 16 vCPUs (AMD EPYC), summing to 1.7 min.", "BoltzTraP2, band interpolation and Boltzmann transport, 4 runs (10 atoms, 6 bands): from 3 s (72 irreducible k-points) to 10 s (1,430 irreducible k-points) on 4 vCPUs (AMD EPYC), summing to 20 s.", "Together these used 29 vCPU-minutes."]}}